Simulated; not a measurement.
{"series": "Wet etching by NH₃, with 3 further water molecules: Si–OSiH₃, with F or CH₃ on the centre", "what_changes": "the number of CH₃ groups on the centre", "about": "These values are gathered from the members' own records, and the series may have further members that aren't given here. A pair of members is compared in the methods that have both. The methods disagree on it if two put it in opposite orders, each by more than any stated margin, and it's otherwise too close to tell if one is within that margin. Signs are counted likewise. A percentage is null where the mean size is within the margin. Agreement between methods doesn't show that they're right.", "quantities": [{"quantity": "the free-energy barrier at 25 °C, in kJ/mol, as the largest rise from the separate reactants, their complex or an intermediate", "methods_and_checks": ["Each cluster is a free molecule, whose name gives the bond that breaks after a dash, or as atoms 1 and 2 of its SMILES, and one step's rate isn't a film's etch rate. The functionals' values are def2-TZVPD single points by PySCF 2.15.1, in SMD water unless another continuum is named, on B3LYP-D4's structures, which a learned potential proposed, and with B3LYP-D4's vibrations. Any CCSD(T) is Psi4 1.11's DLPNO, with MP2's correction to the basis limit and ωB97M-V's solvation. The separate reactants are the cluster alone, and the etchant with its waters, each at 1 mol/L but for water, which is pure. Every method's barrier is along the path whose top is the lowest found by ωB97M-V, though it may start from a minimum beside that path, and every method's highest free energy is on that same path, which needn't be the lowest by the other methods. These calculations missed their check against measurements. ωB97M-V's barriers are 13 kJ/mol (17%) off on average for molecules in water, and order 49 of 53 clearly different pairs rightly, but its differences are about as far off as the measured ones are large. Against films' etch rates it's 27 kJ/mol (30%) off for Si, Ge and their compounds, and 44 (54%) too low for metals' oxides. It orders only 24 of 35 clear pairs of films rightly, and wrongly makes nitride faster than silica in dilute HF, and Ge slower than Si in H₂O₂."], "members": [{"member": "SiF₃–OSiH₃", "note": "Associative. Its record lists a doubt.", "ωB97M-V": 35.2, "PBE0-D3(BJ)": 42.6, "r²SCAN-D4": 36.5, "LC-ωPBE-D3(BJ)": 37.0, "CCSD(T)": 43.8, "ωB97M-V in C-PCM": 37.2}, {"member": "Si(CH₃)₃–OSiH₃", "note": "Associative.", "ωB97M-V": 112.0, "PBE0-D3(BJ)": 109.8, "r²SCAN-D4": 106.3, "LC-ωPBE-D3(BJ)": 111.4, "ωB97M-V in C-PCM": 124.2}], "agreement": {"margin": 4.0, "all methods": {"on_each_member's_sign": {"agree": 2, "disagree": 0}, "on_each_pair's_order": {"agree": 1, "disagree": 0}}, "PBE0-D3(BJ) against ωB97M-V": {"on_each_member's_sign": {"agree": 2, "disagree": 0}, "on_each_pair's_order": {"agree": 1, "disagree": 0}, "mean_difference": 2.6, "mean_absolute_difference_as_percent_of_the_mean_size": 6.5, "mean_absolute_difference_in_changes_between_members_as_percent_of_their_mean_size": 12.5}, "r²SCAN-D4 against ωB97M-V": {"on_each_member's_sign": {"agree": 2, "disagree": 0}, "on_each_pair's_order": {"agree": 1, "disagree": 0}, "mean_difference": -2.2, "mean_absolute_difference_as_percent_of_the_mean_size": 4.8, "mean_absolute_difference_in_changes_between_members_as_percent_of_their_mean_size": 9.1}, "LC-ωPBE-D3(BJ) against ωB97M-V": {"on_each_member's_sign": {"agree": 2, "disagree": 0}, "on_each_pair's_order": {"agree": 1, "disagree": 0}, "mean_difference": 0.6, "mean_absolute_difference_as_percent_of_the_mean_size": 1.6, "mean_absolute_difference_in_changes_between_members_as_percent_of_their_mean_size": 3.1}, "ωB97M-V in C-PCM against ωB97M-V": {"on_each_member's_sign": {"agree": 2, "disagree": 0}, "on_each_pair's_order": {"agree": 1, "disagree": 0}, "mean_difference": 7.1, "mean_absolute_difference_as_percent_of_the_mean_size": 9.6, "mean_absolute_difference_in_changes_between_members_as_percent_of_their_mean_size": 13.3}}}, {"quantity": "the path's highest free energy above the separate reactants at 25 °C, in kJ/mol", "methods_and_checks": ["Each cluster is a free molecule, whose name gives the bond that breaks after a dash, or as atoms 1 and 2 of its SMILES, and one step's rate isn't a film's etch rate. The functionals' values are def2-TZVPD single points by PySCF 2.15.1, in SMD water unless another continuum is named, on B3LYP-D4's structures, which a learned potential proposed, and with B3LYP-D4's vibrations. Any CCSD(T) is Psi4 1.11's DLPNO, with MP2's correction to the basis limit and ωB97M-V's solvation. The separate reactants are the cluster alone, and the etchant with its waters, each at 1 mol/L but for water, which is pure. Every method's barrier is along the path whose top is the lowest found by ωB97M-V, though it may start from a minimum beside that path, and every method's highest free energy is on that same path, which needn't be the lowest by the other methods. These calculations missed their check against measurements. ωB97M-V's barriers are 13 kJ/mol (17%) off on average for molecules in water, and order 49 of 53 clearly different pairs rightly, but its differences are about as far off as the measured ones are large. Against films' etch rates it's 27 kJ/mol (30%) off for Si, Ge and their compounds, and 44 (54%) too low for metals' oxides. It orders only 24 of 35 clear pairs of films rightly, and wrongly makes nitride faster than silica in dilute HF, and Ge slower than Si in H₂O₂."], "members": [{"member": "SiF₃–OSiH₃", "ωB97M-V": 33.9, "PBE0-D3(BJ)": 42.6, "r²SCAN-D4": 35.0, "LC-ωPBE-D3(BJ)": 36.6, "CCSD(T)": 43.8, "ωB97M-V in C-PCM": 37.2}, {"member": "Si(CH₃)₃–OSiH₃", "ωB97M-V": 112.0, "PBE0-D3(BJ)": 109.8, "r²SCAN-D4": 106.3, "LC-ωPBE-D3(BJ)": 111.4, "ωB97M-V in C-PCM": 124.2}], "agreement": {"margin": 4.0, "all methods": {"on_each_member's_sign": {"agree": 2, "disagree": 0}, "on_each_pair's_order": {"agree": 1, "disagree": 0}}, "PBE0-D3(BJ) against ωB97M-V": {"on_each_member's_sign": {"agree": 2, "disagree": 0}, "on_each_pair's_order": {"agree": 1, "disagree": 0}, "mean_difference": 3.25, "mean_absolute_difference_as_percent_of_the_mean_size": 7.5, "mean_absolute_difference_in_changes_between_members_as_percent_of_their_mean_size": 14.0}, "r²SCAN-D4 against ωB97M-V": {"on_each_member's_sign": {"agree": 2, "disagree": 0}, "on_each_pair's_order": {"agree": 1, "disagree": 0}, "mean_difference": -2.3, "mean_absolute_difference_as_percent_of_the_mean_size": 4.7, "mean_absolute_difference_in_changes_between_members_as_percent_of_their_mean_size": 8.7}, "LC-ωPBE-D3(BJ) against ωB97M-V": {"on_each_member's_sign": {"agree": 2, "disagree": 0}, "on_each_pair's_order": {"agree": 1, "disagree": 0}, "mean_difference": 1.05, "mean_absolute_difference_as_percent_of_the_mean_size": 2.3, "mean_absolute_difference_in_changes_between_members_as_percent_of_their_mean_size": 4.2}, "ωB97M-V in C-PCM against ωB97M-V": {"on_each_member's_sign": {"agree": 2, "disagree": 0}, "on_each_pair's_order": {"agree": 1, "disagree": 0}, "mean_difference": 7.75, "mean_absolute_difference_as_percent_of_the_mean_size": 10.6, "mean_absolute_difference_in_changes_between_members_as_percent_of_their_mean_size": 11.4}}}, {"quantity": "the free energy of the whole reaction with the neutral reagent, between separate molecules with no explicit water at 25 °C, in kJ/mol", "methods_and_checks": ["Each cluster is a free molecule, whose name gives the bond that breaks after a dash, or as atoms 1 and 2 of its SMILES, and one step's rate isn't a film's etch rate. The functionals' values are def2-TZVPD single points by PySCF 2.15.1, in SMD water unless another continuum is named, on B3LYP-D4's structures, which a learned potential proposed, and with B3LYP-D4's vibrations. Any CCSD(T) is Psi4 1.11's DLPNO, with MP2's correction to the basis limit and ωB97M-V's solvation. The separate reactants are the cluster alone, and the etchant with its waters, each at 1 mol/L but for water, which is pure.", "Against eight measured equilibria, ωB97M-V's net reactions are 28 kJ/mol (109%) too favourable for the four in which HF replaces a borate's OH, and 6 (47%) off on average for the rest."], "members": [{"member": "SiF₃–OSiH₃", "ωB97M-V": 32.6, "PBE0-D3(BJ)": 31.0, "r²SCAN-D4": 34.7, "LC-ωPBE-D3(BJ)": 30.8, "CCSD(T)": 37.2, "ωB97M-V in C-PCM": 39.7}, {"member": "Si(CH₃)₃–OSiH₃", "ωB97M-V": 59.7, "PBE0-D3(BJ)": 57.9, "r²SCAN-D4": 61.6, "LC-ωPBE-D3(BJ)": 59.7, "CCSD(T)": 60.6, "ωB97M-V in C-PCM": 63.9}], "agreement": {"margin": 4.0, "all methods": {"on_each_member's_sign": {"agree": 2, "disagree": 0}, "on_each_pair's_order": {"agree": 1, "disagree": 0}}, "PBE0-D3(BJ) against ωB97M-V": {"on_each_member's_sign": {"agree": 2, "disagree": 0}, "on_each_pair's_order": {"agree": 1, "disagree": 0}, "mean_difference": -1.7, "mean_absolute_difference_as_percent_of_the_mean_size": 3.7, "mean_absolute_difference_in_changes_between_members_as_percent_of_their_mean_size": 0.7}, "r²SCAN-D4 against ωB97M-V": {"on_each_member's_sign": {"agree": 2, "disagree": 0}, "on_each_pair's_order": {"agree": 1, "disagree": 0}, "mean_difference": 2.0, "mean_absolute_difference_as_percent_of_the_mean_size": 4.3, "mean_absolute_difference_in_changes_between_members_as_percent_of_their_mean_size": 0.7}, "LC-ωPBE-D3(BJ) against ωB97M-V": {"on_each_member's_sign": {"agree": 2, "disagree": 0}, "on_each_pair's_order": {"agree": 1, "disagree": 0}, "mean_difference": -0.9, "mean_absolute_difference_as_percent_of_the_mean_size": 2.0, "mean_absolute_difference_in_changes_between_members_as_percent_of_their_mean_size": 6.6}, "CCSD(T) against ωB97M-V": {"on_each_member's_sign": {"agree": 2, "disagree": 0}, "on_each_pair's_order": {"agree": 1, "disagree": 0}, "mean_difference": 2.75, "mean_absolute_difference_as_percent_of_the_mean_size": 6.0, "mean_absolute_difference_in_changes_between_members_as_percent_of_their_mean_size": 13.7}, "ωB97M-V in C-PCM against ωB97M-V": {"on_each_member's_sign": {"agree": 2, "disagree": 0}, "on_each_pair's_order": {"agree": 1, "disagree": 0}, "mean_difference": 5.65, "mean_absolute_difference_as_percent_of_the_mean_size": 12.2, "mean_absolute_difference_in_changes_between_members_as_percent_of_their_mean_size": 10.7}}}]}